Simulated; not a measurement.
{"formula": "Hf6C4P", "space_group": "Cmcm", "property": "electric field gradients and quadrupole couplings", "method": {"name": "r²SCAN", "program": "dft", "known_error": "In our tests on 74 crystals, 83 quadrupole couplings of various elements lay typically 10% from the measured ones, and within 25% four times in five, though small ones can be far off."}, "notes": ["The gradients are for atoms at rest. Vzz is the tensor's principal value of largest size. A coupling is the size of eQVzz/h, for the isotope's tabulated quadrupole moment Q (Stone, IAEA, INDC(NDS)-0833, 2021). A site's number counts its element's sites in the structure's order.", "Spin–orbit coupling is left out, which can move the gradients at and beside Hf. In our tests it moved some heavy elements' by next to nothing, and Bi's in Bi₂Se₃ by over half."], "caution": "Some of these results are doubtful; see the notes after them.", "structure": {"cell": {"a": 3.349, "b": 10.926, "c": 17.055}, "sites": [["Hf", "4a", 0, 0, 0], ["Hf", "4c", 0, 0.1583, 0.25], ["Hf", "8f", 0, 0.2744, 0.5785], ["Hf", "8f", 0, 0.4611, 0.1535], ["C", "8f", 0, 0.0902, 0.1244], ["C", "8f", 0, 0.3612, 0.0405], ["P", "4c", 0, 0.8373, 0.25]], "relaxed_in": "r²SCAN", "starting_structure": "a guess, made by putting other elements into another crystal's structure, and relaxing or resizing it with learned potentials"}, "values": {"sites": {"Hf1": {"Vzz_1e21_V_per_m2": -7.88, "asymmetry": 0.44, "Vzz_axis": "towards a neighbouring C", "isotope": "177Hf", "quadrupole_coupling_size_MHz": 642, "highest_NQR_line_MHz": 135}, "Hf2": {"Vzz_1e21_V_per_m2": 23.0, "asymmetry": 0.82, "Vzz_axis": "along b", "isotope": "177Hf", "quadrupole_coupling_size_MHz": 1872, "highest_NQR_line_MHz": 373}, "Hf3": {"Vzz_1e21_V_per_m2": 21.7, "asymmetry": 0.04, "Vzz_axis": "towards a neighbouring C", "isotope": "177Hf", "quadrupole_coupling_size_MHz": 1771, "highest_NQR_line_MHz": 379}, "Hf4": {"Vzz_1e21_V_per_m2": -15.6, "asymmetry": 0.68, "Vzz_axis": "towards a neighbouring C", "isotope": "177Hf", "quadrupole_coupling_size_MHz": 1270, "highest_NQR_line_MHz": 259}, "C1": {"Vzz_1e21_V_per_m2": 0.32, "asymmetry": 0.66}, "C2": {"Vzz_1e21_V_per_m2": -1.05, "asymmetry": 0.3}, "P": {"Vzz_1e21_V_per_m2": -3.53, "asymmetry": 0.8}}}, "ground_state": {"method": "r²SCAN", "program": "dft", "energy_above_hull_meV_per_atom": 0, "magnetic_order": "none"}, "notes_on_the_results": {"notes": ["At C1, C2 and P, a coarser mesh of k-points may change the gradient by up to a quarter, or by 0.04 × 10²¹ V/m² where it is small.", "Where the asymmetry is near 1, Vzz's sign and axis say little."]}, "run_times": {"this_property": ["r²SCAN single point with electric field gradients, 2 runs (22 atoms): 38 s (300 k-points) and 81 s (588 k-points) on 16 vCPUs (Intel Xeon)."]}}